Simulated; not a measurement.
{"title": "CH₃• taking H from (*C)₃SiH, on 4H-SiC(0001), with one H on each top Si atom", "sort": "abstraction by a radical", "process": "chemical etching, by neutral molecules or atoms in a vacuum, with no ions, light or solvent", "equation": "(*C)₃SiH + CH₃(g) → (*C)₃Si• + CH₄(g)", "notation": "A star marks an atom that is bound to the rest of the solid, a dot a dangling bond, and (g) one molecule or atom in the gas.", "surface": "4H-SiC(0001), with one H on each top Si atom.", "molecules": ["CH₃, methyl radical"], "series": [{"series": "A radical takes an atom from the surface (the surface: 4H-SiC(0001), with one H on each top Si atom; the site: 1; the bond: to H; the atom's end groups: H; the atom's bonds to the solid: 3)", "what_changes": "the etchant", "here": "CH₃"}, {"series": "A radical takes an atom from the surface (the etchant: CH₃; the atom's end groups: H; the atom's bonds to the solid: 3; the kind of bond: an end group's)", "what_changes": "the surface and its site", "here": "4H-SiC(0001), with one H on each top Si atom; site 1; (*C)₃SiH; bond to H"}], "method": {"slab": "The slab was cut from the bulk crystal, with 4 bilayers and an H-capped back. The lowest bilayer and its H are held. For this record DFT relaxed all but the 36 held atoms of the slab's 120 (Si₄₈C₄₈H₂₄), in a periodic cell of 10.65 by 10.65 Å at 120° (0.98 nm²) that is 27.5 Å high. The cell's sides and the held atoms' places were set beforehand, with our DFT code, another plane-wave PAW code.", "dft": "Plane-wave PAW DFT in VASP 6.6.1, with a cutoff of 500 eV, the Γ point alone, Gaussian smearing of 0.01 eV and a dipole correction. Each gas is one molecule in a box, at the same cutoff. The PAW datasets are VASP's C_GW_new, H_GW and Si, whose projectors are applied in real space on slabs. Structures were converged on r²SCAN+rVV10's own forces, to 0.03 eV/Å unless a doubt says otherwise, by our optimiser, in which a learned potential only chooses the next point. Each energy is then a single point from a fresh start, with its total moment held at a whole number. Where a closed shell on a slab had orbitals that polarise easily, or a narrow gap, a start with opposed moments was tried too, and a triplet if that won, if the gap was narrow or, in r²SCAN+rVV10, if one atom had filled and empty levels close together. A molecule with a small gap was tried at other total moments. Other methods began from r²SCAN+rVV10's moments, and on a slab kept an open shell's total. The lowest state is given, and that search can miss a lower one. The values in HSE06-D3(BJ), rev-vdW-DF2 and RPBE are such single points on r²SCAN+rVV10's structures, and not those methods' own minima or saddles. RPBE has no dispersion term, so can put a state that dispersion binds, as it does a large adsorbed molecule, far too high. Short launches in RPBE start each run, seed its spins, and print the charges of r²SCAN+rVV10's orbitals, which they then hold still. Their energies and forces, of which VASP can warn, aren't used. HSE06's exact exchange is on VASP's coarser grid (PRECFOCK = Fast), which by an estimate puts about 1% of such cases off by 0.02 to 0.05 eV, or over 10% of a small value.", "search": "Paths were searched with the potential PET-MAD (PET-MAD-S 1.6, learned from r²SCAN without spin), with D3(BJ) added. From 1 choice of reacting atoms it relaxed 80 poses with the bonds half made, tried to climb from 7 of them to saddles, and drove the bonds from 10 other starts, and found 10 paths, repeats included. 2 of the lowest paths were then tried in DFT. The record gives one that runs downhill from the gas if there is one, and otherwise the lowest, preferring those without side reactions. Each saddle has a negative curvature in DFT, and was followed down on both sides. A lower path, or another reaction altogether, may exist. Any barrier between the gas and the path's start wasn't searched for in DFT. Beside those counts, a second search from 26 new starts, with another learned potential, offered DFT one further path. The lowest product was also sought by a second search, from new starts.", "clusters": "A value “on a cluster” is the slab's in HSE06-D3(BJ), plus the named method's less HSE06-D3(BJ)'s on C4H13Si, which is cut from each structure around the reacting atoms, with H on its 9 cut bonds. A gas is its own cluster. Those runs are PySCF's, all-electron and scalar-relativistic (X2C), with density fitting and no counterpoise correction. The functionals are in x2c-TZVPPall with added diffuse functions, and the VV10 and rVV10 terms are evaluated on densities that were converged without them. CCSD(T) is on restricted Hartree–Fock orbitals in x2c-TZVPPall, with a frozen core, and without the empty natural orbitals that MP2 and HSE06 hardly fill. MP2 adds those orbitals and the step to x2c-QZVPPall with diffuse functions, without extrapolating. Whatever the cluster leaves out, such as most of a molecule's binding by dispersion, stays the hybrid's. As a test of the cut, the change from r²SCAN+rVV10 to HSE06-D3(BJ) in the barrier differs by 0.01 eV between cluster and slab, or 4% of that value. In six steps of deposition, ωB97M-V's values on a cluster lay a mean 0.07 eV (6%) from its values on the whole slab in our DFT code, mostly binding more, and 0.19 eV (25%) for one adsorption.", "zero_point_terms": "They are harmonic, from the vibrations of 9 atoms at and around the reacting bonds, with all the others held. DFT's are from central differences of 0.03 Å, which soften the turning of an X–H, so that a free H₂'s or HF's reads up to about 200i cm⁻¹. "}, "known_errors": ["For five abstractions of H from silanes and germane by H or Br atoms in the gas, whose measured activation energies are 0.03 to 0.22 eV, r²SCAN+rVV10 and HSE06-D3(BJ) gave no barrier, and CCSD(T) on r²SCAN+rVV10's paths was 67% too low, so all missed our mark. These checks, and any counts of repeated searches, are from calculations in our DFT code, another code. The quickest 26 of 28 steps that were searched afresh in both codes had the same sort of outcome, though in one a search found only a part of the path. Their r²SCAN+rVV10 barriers and other energies differed by a mean 0.018 eV (under 2%), and by at most 0.05 eV but for two reaction energies (0.13 and 0.28 eV), whose searches probably found different products. The other 2 weren't compared.", "In a random 44 steps with a whole barrier, a harder search from another seed moved that by a mean 0.04 eV (3%), and lowered no highest saddle by over 0.05 eV, but in two it found only a barrier 0.3 or 0.5 eV (5 or 48%) higher. Of eight with a partial or stray path, it lowered one by 1.05 eV (75% of those barriers' mean). Of 11 with no barrier, it gave a saddle in one. ", "Energies are electronic ones, extrapolated to no smearing, with no zero-point, thermal or entropy terms and no spin–orbit coupling. They hold for this slab and coverage, and the slab's size wasn't varied for this case."], "doubts": ["Semilocal DFT spreads an unpaired electron too widely, which usually lowers a radical's barriers, and can remove them."], "reacting_bonds": {"mechanism_searched": "The radical takes H from Si, and leaves with it.", "site_and_mechanism": "directly", "bonds_to_form": ["C121–H109"], "bonds_to_break": ["Si85–H109"]}, "outcome": "One saddle was found on the path.", "values": [{"quantity": "barrier", "definition": "The energy of the saddle less that of intermediate 1.", "eV": {"r²SCAN+rVV10": 0.15, "CCSD(T) on a cluster": 0.31, "HSE06-D3(BJ)": 0.14, "rev-vdW-DF2": 0.04, "RPBE": 0.17, "ωB97M-V on a cluster": 0.29}, "agreement": "The slab's 3 methods with dispersion span 0.11 eV, or 73% of r²SCAN+rVV10's value.", "zero_point_term_to_add_eV": {"r²SCAN+rVV10": -0.03}}, {"quantity": "saddle's energy from the gas", "definition": "The energy of the saddle less that of the reactants apart. It's negative where the saddle lies below the gas's level.", "eV": {"r²SCAN+rVV10": 0.07, "CCSD(T) on a cluster": 0.21, "HSE06-D3(BJ)": 0.01, "rev-vdW-DF2": -0.07, "RPBE": 0.21, "ωB97M-V on a cluster": 0.18}, "agreement": "The slab's 3 methods with dispersion disagree on the sign, and span 0.14 eV. RPBE, without dispersion, has the same sign as r²SCAN+rVV10.", "zero_point_term_to_add_eV": {"r²SCAN+rVV10": -0.01}}, {"quantity": "reverse barrier", "definition": "The energy of the saddle less that of the path's end.", "eV": {"r²SCAN+rVV10": 0.88, "CCSD(T) on a cluster": 0.94, "HSE06-D3(BJ)": 0.91, "rev-vdW-DF2": 0.9, "RPBE": 1.1, "ωB97M-V on a cluster": 0.91}, "agreement": "The slab's 3 methods with dispersion span 0.03 eV, or 3% of r²SCAN+rVV10's value.", "zero_point_term_to_add_eV": {"r²SCAN+rVV10": -0.17}}, {"quantity": "largest rise", "definition": "Each method's own largest rise from one state to a later one, between the reactants and the products, among the states that it calculated. In r²SCAN+rVV10 it's from intermediate 1 to the saddle.", "eV": {"r²SCAN+rVV10": 0.15, "CCSD(T) on a cluster": 0.31, "HSE06-D3(BJ)": 0.14, "rev-vdW-DF2": 0.11, "RPBE": 0.21, "ωB97M-V on a cluster": 0.29}, "agreement": "The slab's 3 methods with dispersion span 0.04 eV, or 27% of r²SCAN+rVV10's value.", "zero_point_term_to_add_eV": {"r²SCAN+rVV10": -0.03}}, {"quantity": "adsorption energy", "definition": "The energy of intermediate 1 less that of the reactants apart. It's negative where the gas binds, before it reacts. Only places near the reacting sites were searched.", "eV": {"r²SCAN+rVV10": -0.09, "CCSD(T) on a cluster": -0.1, "HSE06-D3(BJ)": -0.12, "rev-vdW-DF2": -0.11, "RPBE": 0.03, "ωB97M-V on a cluster": -0.11}, "agreement": "The slab's 3 methods with dispersion agree on the sign, and span 0.03 eV.", "zero_point_term_to_add_eV": {"r²SCAN+rVV10": 0.02}}, {"quantity": "reaction energy", "definition": "The energy of the products apart less that of the reactants apart. It's negative where the step releases energy. The surface after was relaxed from this path's end, and may not be in its lowest form.", "eV": {"r²SCAN+rVV10": -0.72, "CCSD(T) on a cluster": -0.63, "HSE06-D3(BJ)": -0.77, "rev-vdW-DF2": -0.86, "RPBE": -0.92, "ωB97M-V on a cluster": -0.63}, "agreement": "The slab's 3 methods with dispersion agree on the sign, and span 0.14 eV, or 19% of r²SCAN+rVV10's value. RPBE, without dispersion, has the same sign as r²SCAN+rVV10.", "zero_point_term_to_add_eV": {"r²SCAN+rVV10": 0.16}}, {"quantity": "reaction energy before anything leaves", "definition": "The energy of the path's end less that of the reactants apart.", "eV": {"r²SCAN+rVV10": -0.82, "CCSD(T) on a cluster": -0.73, "HSE06-D3(BJ)": -0.9, "rev-vdW-DF2": -0.97, "RPBE": -0.89, "ωB97M-V on a cluster": -0.73}, "agreement": "The slab's 3 methods with dispersion agree on the sign, and span 0.15 eV, or 18% of r²SCAN+rVV10's value. RPBE, without dispersion, has the same sign as r²SCAN+rVV10.", "zero_point_term_to_add_eV": {"r²SCAN+rVV10": 0.16}}, {"quantity": "desorption energy of what leaves", "definition": "The energy of the products apart less that of the path's end. It includes the surface's relaxation afterwards, and no barrier to it was searched for.", "eV": {"r²SCAN+rVV10": 0.09, "CCSD(T) on a cluster": 0.1, "HSE06-D3(BJ)": 0.13, "rev-vdW-DF2": 0.11, "RPBE": -0.03, "ωB97M-V on a cluster": 0.1}, "agreement": "The slab's 3 methods with dispersion agree on the sign, and span 0.04 eV.", "zero_point_term_to_add_eV": {"r²SCAN+rVV10": 0.0}}], "rate_constants": {"about": "log₁₀ of rates in s⁻¹ over one saddle at one site, by harmonic transition-state theory. Each takes its method's energies, and r²SCAN+rVV10's quantum vibrations of the atoms that the zero-point terms cover, with those under 50 cm⁻¹ raised to that. The spread is that of the methods with dispersion. It isn't the whole error, since tunnelling, other paths, anharmonic motion and the other atoms' entropy are left out. None is given where a barrier is too low for the theory, or from a molecule that the method binds by under 3kT. They haven't been checked against measurements, and aren't rates of growth or etching.", "tables": [{"of": "From the gas over the saddle. It's for a free site and an ideal gas at 1 Torr, and holds while adsorbed molecules mostly desorb again. None is given where they would mostly fill the site.", "rates": [{"celsius": 25, "log10_per_second": {"r²SCAN+rVV10": 3.0, "CCSD(T) on a cluster": 0.5, "HSE06-D3(BJ)": 3.9, "rev-vdW-DF2": null, "RPBE": 0.6, "ωB97M-V on a cluster": 1.1}}, {"celsius": 250, "log10_per_second": {"r²SCAN+rVV10": 3.6, "CCSD(T) on a cluster": 2.2, "HSE06-D3(BJ)": 4.1, "rev-vdW-DF2": 4.9, "RPBE": 2.3, "ωB97M-V on a cluster": 2.5}, "spread_in_decades": 2.7}, {"celsius": 600, "log10_per_second": {"r²SCAN+rVV10": 4.1, "CCSD(T) on a cluster": 3.3, "HSE06-D3(BJ)": 4.5, "rev-vdW-DF2": 4.9, "RPBE": 3.3, "ωB97M-V on a cluster": 3.5}, "spread_in_decades": 1.6}]}, {"of": "From intermediate 1 over the saddle. The molecule can desorb instead, so this doesn't rank gases by how readily they react.", "rates": [{"celsius": 25, "log10_per_second": {"r²SCAN+rVV10": null, "CCSD(T) on a cluster": null, "HSE06-D3(BJ)": 10.3, "rev-vdW-DF2": null, "RPBE": null, "ωB97M-V on a cluster": 7.7}}]}, {"of": "Backwards from the path's end over the saddle. The molecule can desorb instead, so this doesn't rank gases by how readily they react.", "rates": [{"celsius": 25, "log10_per_second": {"r²SCAN+rVV10": -0.9, "CCSD(T) on a cluster": -1.8, "HSE06-D3(BJ)": -1.3, "rev-vdW-DF2": -1.1, "RPBE": null, "ωB97M-V on a cluster": -1.3}, "spread_in_decades": 0.9}]}]}, "notes": ["Where two minima follow each other on the path, the saddle between them wasn't located. They can differ in conformation or in bonding.", "A separate search over sites and conformers found no product of this equation alone that lies more than 0.05 eV below this path's.", "In the potential, 10 of the 10 paths that were found reached the product with no saddle."], "states": {"about": "All of these are r²SCAN+rVV10's, unless a key names another method. An atom's number is its place in the cell, and a bonded neighbour is any atom within about 1.3 times the sum of the covalent radii, which at a saddle can be a mere contact. Energies count from the surface before the step, with any arriving gas far away. An imaginary wavenumber is from DFT's curvature along a direction that the optimiser's model gave, so its size is roughly a lower limit. Stiff vibrations are the harmonic ones above 1300 cm⁻¹, of the atoms around the reacting bonds alone. An atom's moment is that within its Voronoi cell. A slab's gap and edges are those of the whole thin slab at its k-points, surface states and underside included, so they aren't the material's own. Where a molecule has no bound empty level, its LUMO is a state of its box. The dipole is the whole cell's, and is positive where its positive end is on top. Bader's charges are from VASP's smooth valence density, in basins that critic2 found, and in tests lay up to 0.23 e from those of our DFT code (about 6% of Si's, and 10% of H's). ", "in_order": [{"state": "the surface before the step", "is": "a minimum", "lengths_Å": {"Si85–H109": 1.49}, "stiff_vibrations_per_cm": [2177], "bonded_neighbours_Å": {"Si85": "H109 1.49, C82 1.88, C83 1.88, C73 1.88", "H109": "Si85 1.49"}, "bader_charges_e": {"Si85": 2.73, "H109": -0.65}, "gap_eV": {"r²SCAN+rVV10": 2.84, "HSE06-D3(BJ)": 3.44}, "band_edges_from_the_vacuum_eV": {"r²SCAN+rVV10": {"highest_filled": -6.13, "lowest_empty": -3.29}, "HSE06-D3(BJ)": {"highest_filled": -6.51, "lowest_empty": -3.07}}, "dipole_e_Å": -1.04}, {"state": "the arriving gas", "is": "a molecule of CH₃", "stiff_vibrations_per_cm": [1392, 1396, 3106, 3292, 3296], "bonded_neighbours_Å": {"C121": "H124 1.08, H123 1.08, H122 1.08"}, "bader_charges_e": {"C121": -0.15}, "moments_muB": {"molecule": 1.0, "C121": 0.73}, "homo_lumo_gap_eV": {"r²SCAN+rVV10": 3.83, "HSE06-D3(BJ)": 4.4}}, {"state": "the path's start", "is": "a minimum", "energy_eV": -0.09, "lengths_Å": {"C121–H109": 2.7, "Si85–H109": 1.49}}, {"state": "intermediate 1", "is": "a minimum", "energy_eV": -0.09, "lengths_Å": {"C121–H109": 2.61, "Si85–H109": 1.49}, "stiff_vibrations_per_cm": [1386, 1389, 2159, 3098, 3281, 3285], "bonded_neighbours_Å": {"Si85": "H109 1.49, C82 1.88, C73 1.88, C83 1.88", "H109": "Si85 1.49", "C121": "H122 1.08, H124 1.08, H123 1.08"}, "bader_charges_e": {"Si85": 2.72, "H109": -0.64, "C121": -0.14}, "moments_muB": {"cell": 1.0, "C121": 0.71}, "gap_eV": {"r²SCAN+rVV10": 2.51, "HSE06-D3(BJ)": 3.24}, "dipole_e_Å": -1.04}, {"state": "the saddle", "is": "a saddle", "energy_eV": 0.07, "lengths_Å": {"C121–H109": 1.64, "Si85–H109": 1.61}, "angles_deg": {"Si85–H109–C121": 178}, "imaginary_wavenumber_per_cm": 713, "stiff_vibrations_per_cm": [1393, 1397, 3077, 3242, 3246], "bonded_neighbours_Å": {"Si85": "H109 1.61, C83 1.88, C73 1.88, C82 1.89", "H109": "Si85 1.61", "C121": "H124 1.08, H122 1.08, H123 1.08"}, "bader_charges_e": {"Si85": 2.55, "H109": -0.45, "C121": -0.14}, "moments_muB": {"cell": 1.0, "C121": 0.49, "Si85": 0.13, "H109": 0.11}, "gap_eV": {"r²SCAN+rVV10": 1.56, "HSE06-D3(BJ)": 2.13}, "dipole_e_Å": -0.99}, {"state": "the path's end", "is": "a minimum", "energy_eV": -0.82, "lengths_Å": {"C121–H109": 1.09, "Si85–H109": 3.01}, "bonded_neighbours_Å": {"Si85": "C83 1.88, C73 1.88, C82 1.88", "H109": "C121 1.09", "C121": "H122 1.09, H123 1.09, H124 1.09, H109 1.09"}, "bader_charges_e": {"Si85": 2.08, "H109": 0.01, "C121": 0.05}, "moments_muB": {"cell": 1.0, "Si85": 0.57}, "gap_eV": {"r²SCAN+rVV10": 1.7, "HSE06-D3(BJ)": 2.16}, "dipole_e_Å": -1.04}, {"state": "the surface after the step", "is": "a minimum", "bonded_neighbours_Å": {"Si85": "C82 1.88, C73 1.88, C83 1.88"}, "bader_charges_e": {"Si85": 2.06}, "moments_muB": {"cell": 1.0, "Si85": 0.64}, "gap_eV": {"r²SCAN+rVV10": 1.74, "HSE06-D3(BJ)": 2.21}, "band_edges_from_the_vacuum_eV": {"r²SCAN+rVV10": {"highest_filled": -5.37, "lowest_empty": -3.63}, "HSE06-D3(BJ)": {"highest_filled": -5.64, "lowest_empty": -3.42}}, "dipole_e_Å": -1.04}, {"state": "the leaving gas", "is": "a molecule of CH₄", "lengths_Å": {"C121–H109": 1.09}, "bonded_neighbours_Å": {"H109": "C121 1.09", "C121": "H122 1.09, H123 1.09, H109 1.09, H124 1.09"}, "bader_charges_e": {"H109": 0.01, "C121": 0.05}, "homo_lumo_gap_eV": {"r²SCAN+rVV10": 9.67, "HSE06-D3(BJ)": 10.15}}]}, "structures": {"about": "Positions in Å of the reacting groups and the atoms that hold them, with the vacuum along +z. The minima and saddles are r²SCAN+rVV10's. The slab is periodic in its plane, so two bonded atoms may be printed a cell apart.", "the path's start": "C73 -0.89 4.61 14.65; C82 -3.55 3.07 14.65; C83 -3.55 6.15 14.65; Si85 -2.66 4.61 15.27; H109 -2.67 4.61 16.76; C121 -2.63 4.18 19.43; H122 -1.64 4.62 19.35; H123 -3.48 4.81 19.61; H124 -2.75 3.12 19.33", "the saddle": "C73 -0.88 4.61 14.65; C82 -3.55 3.07 14.65; C83 -3.55 6.15 14.65; Si85 -2.66 4.61 15.28; H109 -2.66 4.59 16.88; C121 -2.66 4.51 18.52; H122 -1.68 4.91 18.72; H123 -3.51 5.14 18.75; H124 -2.80 3.44 18.66", "the path's end": "C73 -0.88 4.61 14.65; C82 -3.55 3.07 14.65; C83 -3.55 6.16 14.65; Si85 -2.66 4.61 15.25; H109 -2.54 4.41 18.25; C121 -2.53 4.37 19.34; H122 -1.59 4.77 19.71; H123 -3.36 4.97 19.72; H124 -2.64 3.34 19.66"}, "notes_on_the_results": {"doubts": ["It ends on a hexagonally stacked bilayer, which is one of this polytype's two sorts of terrace."]}, "run_times": ["search for the step's paths with the learned potential PET-MAD and D3(BJ) (124 atoms): 915 s on 16 vCPUs (AMD EPYC).", "starts for a second search with the learned potential PET-MAD and D3(BJ) (124 atoms): 206 s on 8 vCPUs (AMD EPYC).", "searches for saddles and their ends with a learned potential, and not DFT (124 atoms): 12 s on one shared H100.", "single points on a second search's paths with the learned potential PET-MAD and D3(BJ) (124 atoms): 89 s on 4 vCPUs (AMD EPYC).", "search for the lowest product with the learned potential PET-MAD and D3(BJ) (124 atoms): 116 s on 16 vCPUs (Intel Xeon).", "first guesses at the step's saddles with the learned potential PET-MAD and D3(BJ) (124 atoms): 219 s on 16 vCPUs (AMD EPYC).", "relaxations with a learned potential, and not DFT (119 atoms): 6 s on one shared H100.", "checks of the proposed structures with the learned potential PET-MAD and D3(BJ) (124 atoms): 46 s on 8 vCPUs (AMD EPYC).", "single points of a molecule or a capped cluster in HSE06-D3(BJ), ωB97M-V, r²SCAN+rVV10, in a triple-zeta basis, in PySCF, 7 runs (4 to 18 atoms): 12 to 205 s each on 8 vCPUs (AMD EPYC, Intel Xeon).", "CCSD(T) of a molecule or a capped cluster in a triple-zeta basis, with MP2 in a quadruple-zeta one, in PySCF, 3 runs (4 to 14 atoms): 8 to 70 s each on 8 vCPUs (AMD EPYC, Intel Xeon).", "CCSD(T) of a molecule or a capped cluster in a triple-zeta basis, with MP2 in a quadruple-zeta one, in PySCF, 4 runs (13 to 18 atoms): 209 to 567 s each on 16 vCPUs (AMD EPYC, Intel Xeon)."]}